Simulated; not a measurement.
{"formula": "Ca2Cu3AuGa4", "space_group": "P-4m2", "property": "plasma frequency and Fermi velocity", "method": {"name": "r²SCAN", "program": "The DFT code and BoltzTraP2 26.3.1", "known_error": "In our tests on 28 metals, its plasma frequencies missed the measured ones by 13% in the median and were mostly too high, most of all in the magnets Fe and FeSn, at 1.7 and 2.6 times the measured."}, "notes": ["BoltzTraP2 interpolated the bands from 1887 irreducible k-points. The sums over the Fermi surface are at 300 K, without spin–orbit coupling. The plasma frequency is Drude's, unscreened. All electrons are taken to have one mean free path λ, which isn't calculated. Correlations that make electrons heavier are left out."], "values": {"plasma_frequency_eV": 5.9, "rms_fermi_velocity_1e5_m_per_s": 7.79, "resistivity_times_mean_free_path_1e-16_ohm_m2": 11.4, "lowest_plasma_frequency_eV": 4.41, "highest_plasma_frequency_eV": 6.51, "resistivity_times_mean_free_path_along_best_axis_1e-16_ohm_m2": 9.17, "resistivity_times_mean_free_path_along_worst_axis_1e-16_ohm_m2": 22.2}, "structure": {"cell": {"a": 4.185, "c": 10.31}, "sites": [["Ca", "2g", 0, 0.5, 0.2538], ["Cu", "1a", 0, 0, 0], ["Cu", "2g", 0, 0.5, 0.6284], ["Au", "1b", 0.5, 0.5, 0], ["Ga", "1c", 0.5, 0.5, 0.5], ["Ga", "1d", 0, 0, 0.5], ["Ga", "2g", 0, 0.5, 0.8616]], "relaxed_in": "r²SCAN", "starting_structure": "a calculated one from the Alexandria database"}, "ground_state": {"method": "r²SCAN", "program": "dft", "energy_above_hull_meV_per_atom": 55, "magnetic_order": "none"}, "notes_on_the_results": {"notes": ["The plasma frequency is 6.51 eV in the ab plane and 4.41 along c, with a root mean square of 5.90. On their own k-mesh, these sums have 0.40 states per eV and atom at the Fermi level.", "The resistivity times λ is 9.17 × 10⁻¹⁶ Ω m² in the ab plane and 22.2 along c, with a harmonic mean of 11.4."]}, "run_times": {"this_property": ["r²SCAN single point with band energies (10 atoms, 256 k-points, bands at 50 k-points): 29 s on 4 vCPUs (AMD EPYC).", "r²SCAN single point with band energies, 9 runs (10 atoms, 256 k-points): from 16 s (bands at 126 k-points) to 43 s (bands at 944 k-points) on 16 vCPUs (AMD EPYC), summing to 4.8 min.", "BoltzTraP2, band interpolation and Boltzmann transport, 5 runs (10 atoms): from 6 s (7 bands, 50 irreducible k-points) to 30 s (8 bands, 1,887 irreducible k-points) on 4 vCPUs (AMD EPYC), summing to 74 s.", "Together these used 84 vCPU-minutes."]}}